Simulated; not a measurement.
{"formula": "Ho4RhCd", "space_group": "F-43m", "property": "plasma frequency and Fermi velocity", "method": {"name": "r²SCAN", "program": "Our DFT code and BoltzTraP2 26.3.1", "known_error": "In our tests on 28 metals, its plasma frequencies missed the measured ones by 13% in the median and were mostly too high, most of all in the magnets Fe and FeSn, at 1.7 and 2.6 times the measured."}, "notes": ["BoltzTraP2 interpolated the bands from 220 irreducible k-points. The sums over the Fermi surface are at 300 K, without spin–orbit coupling. The plasma frequency is Drude's, unscreened. All electrons are taken to have one mean free path λ, which isn't calculated. Correlations that make electrons heavier are left out.", "The remaining notes are on the crystal's structure and ground state.", "Ho is calculated as trivalent, with its 4f electrons held in the core, so their moment and levels are left out. Its PAW file is pslibrary's, regenerated with an added f projector that was set by agreement with VASP."], "values": {"plasma_frequency_eV": 1.61, "rms_fermi_velocity_1e5_m_per_s": 1.77, "resistivity_times_mean_free_path_1e-16_ohm_m2": 37.2}, "structure": {"cell": {"a": 13.452}, "sites": [["Ho", "16e", 0.0992, 0.0992, 0.0992], ["Ho", "24f", 0.3134, 0, 0], ["Ho", "24g", 0.5605, 0.25, 0.25], ["Rh", "16e", 0.8923, 0.8923, 0.8923], ["Cd", "16e", 0.3306, 0.3306, 0.3306]], "relaxed_in": "r²SCAN", "starting_structure": "a calculated one from the Materials Project"}, "ground_state": {"method": "r²SCAN", "program": "our DFT code", "energy_above_hull_meV_per_atom": 0, "magnetic_order_without_4f_moments": "none"}, "notes_on_the_results": {"notes": ["On their own k-mesh, these sums have 0.80 states per eV and atom at the Fermi level."]}, "run_times": {"this_property": ["Our DFT code, r²SCAN single point with band energies, 9 runs (24 atoms, 4×4×4 k-mesh): from 19 s (bands at 10 k-points) to 3.8 min (bands at 320 k-points) on 16 vCPUs (AMD EPYC), summing to 18 min.", "BoltzTraP2, band interpolation and Boltzmann transport, 5 runs (24 atoms): from 3 s (12 bands, 10 irreducible k-points) to 6 s (12 bands, 220 irreducible k-points) on 4 vCPUs (Intel Xeon), summing to 18 s.", "Together these used 4.8 vCPU-hours."]}}